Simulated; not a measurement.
{"material": "amorphous Hf₀.₇Ga₀.₃O₁.₁₃N₀.₄₈ on GaN", "family": "amorphous insulators on GaN and silicon carbide", "design": {"channel": "GaN", "host": "Hf", "guest": "Ga", "share": 0.3, "nitrogen": 0.3}, "what": "one periodic stack of amorphous Hf₀.₇Ga₀.₃O₁.₁₃N₀.₄₈ and GaN(0001), with two interfaces", "formula": "Ga133Hf30H18N143O54", "method": "Quenched from the melt with the learned potential PET-MAD, and partly relaxed in r²SCAN with the channel's inner planes held. The barriers use this stack's line-up, HSE06 edges for the channel, and dielectric-dependent PBE0 edges for the vibrating glass. The channel is two mirrored halves, whose backs are capped with hydrogen and face each other across a gap.", "check_against_measurements": {"summary": "Barriers for holes were compared with 18 photoemission values from three groups, mostly of simple oxides on GaN. A change of insulator within one group's values was 0.63 eV off, against 1.03 eV for predicting no change, but among the metal oxides alone it was hardly better than predicting no change. Barriers for electrons failed the same check (1.6 eV off, no better than no change), and oxynitrides, the interface's own dipole and the other properties are unchecked.", "properties": {"barrier for holes": {"bar": "missed, with an error in a change of 0.63 eV, where 0.5 was allowed and predicting no change gives 1.03", "least_change_taken_as_resolved": "0.65 eV"}}, "failed": {"barrier for electrons": "an error in a change of 1.63 eV, against a bar of 0.50 and 1.60 for predicting no change"}}, "known_limit": "Against 12 measured cases on GaN and SiC, ten of this method's conduction edges were within about 0.8 eV, as often high as low. MgO's was about 3 eV too low, and that of an oxide of Al and Ti 1.5 eV too high. So a change in the barrier for electrons between insulators was no better than predicting none.", "caveats": ["By our own rule, a cell is partly crystallised if its cations' strongest Bragg peak is over half a perfect crystal's. Glassy ones have 0.15 to 0.4 of it, and some lie between.", "The hybrid's gaps of these glasses can miss those of real films by about 2 eV either way. Silica's is 9.9 eV against a measured 8.9 (Afanas'ev and Stesmans, 2000), and MgO's barriers on GaN are 2.3 eV for holes and 0.1 for electrons, against a measured 1.2 and 2.8 (Supardan and colleagues, 2019)."], "against_photoemission": "This very pair wasn't compared. In the check's HfO₂ on GaN, the barrier for holes is 0.31 eV above the median of 2 series of measurements (whose values span 1.3 eV). Nitrogen moves the valence edge, and this design may miss by another amount.", "quench_ps": 13.8, "partly_crystallised": false, "strongest_bragg_peak_of_the_cations": 0.261, "barriers_ev": {"electrons": 0.79, "holes": 0.58}, "r2scan_gap_at_one_k_point_ev": 2.08, "largest_force_left_ev_angstrom": 0.174, "structure_from_learned_potential": {"lattice_angstrom": [[9.567, 5.524, 0.0], [-9.567, 5.524, 0.0], [0.0, 0.0, 44.525]], "sites_fractional": [["Ga", 0.9994, 0.5064, 0.6293], ["Ga", 0.1709, 0.8439, 0.6304], ["Ga", 0.0044, 0.0105, 0.63], ["Ga", 0.1659, 0.3392, 0.6322], ["Ga", 0.335, 0.6757, 0.6315], ["Ga", 0.3369, 0.1781, 0.6297], ["Ga", 0.5011, 0.509, 0.6284], ["Ga", 0.6689, 0.8456, 0.6321], ["Ga", 0.5029, 0.0078, 0.6312], ["Ga", 0.6665, 0.34, 0.6299], ["Ga", 0.8341, 0.6758, 0.6283], ["Ga", 0.8331, 0.1745, 0.6295], ["N", 0.168, 0.6743, 0.6165], ["N", 0.3372, 0.0084, 0.6163], ["N", 0.1686, 0.1759, 0.6154], ["N", 0.3322, 0.5068, 0.6166], ["N", 0.5015, 0.8401, 0.6163], ["N", 0.5023, 0.3433, 0.6147], ["N", 0.6677, 0.6773, 0.6161], ["N", 0.8351, 0.0074, 0.616], ["N", 0.6663, 0.1723, 0.6157], ["N", 0.8344, 0.508, 0.6155], ["N", 0.0039, 0.8423, 0.6155], ["N", 0.9996, 0.3404, 0.6157], ["Ga", 0.1671, 0.6677, 0.5721], ["Ga", 0.3343, 0.0011, 0.5721], ["Ga", 0.1668, 0.168, 0.5719], ["Ga", 0.3323, 0.5004, 0.5723], ["Ga", 0.5004, 0.8341, 0.5724], ["Ga", 0.5003, 0.3343, 0.5714], ["Ga", 0.6668, 0.6684, 0.5718], ["Ga", 0.8334, 0.0005, 0.5721], ["Ga", 0.6663, 0.1669, 0.5719], ["Ga", 0.8335, 0.5006, 0.5716], ["Ga", 0.0011, 0.8349, 0.5717], ["Ga", 0.0002, 0.334, 0.5719], ["N", 0.0, 0.5, 0.5574], ["N", 0.1667, 0.8333, 0.5574], ["N", 0.0, 0.0, 0.5574], ["N", 0.1667, 0.3333, 0.5574], ["N", 0.3333, 0.6667, 0.5574], ["N", 0.3333, 0.1667, 0.5574], ["N", 0.5, 0.5, 0.5574], ["N", 0.6667, 0.8333, 0.5574], ["N", 0.5, 0.0, 0.5574], ["N", 0.6667, 0.3333, 0.5574], ["N", 0.8333, 0.6667, 0.5574], ["N", 0.8333, 0.1667, 0.5574], ["Ga", 0.0, 0.5, 0.5135], ["Ga", 0.1667, 0.8333, 0.5135], ["Ga", 0.0, 0.0, 0.5135], ["Ga", 0.1667, 0.3333, 0.5135], ["Ga", 0.3333, 0.6667, 0.5135], ["Ga", 0.3333, 0.1667, 0.5135], ["Ga", 0.5, 0.5, 0.5135], ["Ga", 0.6667, 0.8333, 0.5135], ["Ga", 0.5, 0.0, 0.5135], ["Ga", 0.6667, 0.3333, 0.5135], ["Ga", 0.8333, 0.6667, 0.5135], ["Ga", 0.8333, 0.1667, 0.5135], ["N", 0.1667, 0.6667, 0.4991], ["N", 0.3333, 1.0, 0.4991], ["N", 0.1667, 0.1667, 0.4991], ["N", 0.3333, 0.5, 0.4991], ["N", 0.5, 0.8333, 0.4991], ["N", 0.5, 0.3333, 0.4991], ["N", 0.6667, 0.6667, 0.4991], ["N", 0.8333, 1.0, 0.4991], ["N", 0.6667, 0.1667, 0.4991], ["N", 0.8333, 0.5, 0.4991], ["N", 0.0, 0.8333, 0.4991], ["N", 1.0, 0.3333, 0.4991], ["Ga", 0.1667, 0.6667, 0.4552], ["Ga", 0.3333, 1.0, 0.4552], ["Ga", 0.1667, 0.1667, 0.4552], ["Ga", 0.3333, 0.5, 0.4552], ["Ga", 0.5, 0.8333, 0.4552], ["Ga", 0.5, 0.3333, 0.4552], ["Ga", 0.6667, 0.6667, 0.4552], ["Ga", 0.8333, 1.0, 0.4552], ["Ga", 0.6667, 0.1667, 0.4552], ["Ga", 0.8333, 0.5, 0.4552], ["Ga", 0.0, 0.8333, 0.4552], ["Ga", 1.0, 0.3333, 0.4552], ["N", 0.0, 0.5, 0.4408], ["N", 0.1667, 0.8333, 0.4408], ["N", 0.0, 0.0, 0.4408], ["N", 0.1667, 0.3333, 0.4408], ["N", 0.3333, 0.6667, 0.4408], ["N", 0.3333, 0.1667, 0.4408], ["N", 0.5, 0.5, 0.4408], ["N", 0.6667, 0.8333, 0.4408], ["N", 0.5, 0.0, 0.4408], ["N", 0.6667, 0.3333, 0.4408], ["N", 0.8333, 0.6667, 0.4408], ["N", 0.8333, 0.1667, 0.4408], ["Ga", 0.0, 0.5, 0.3968], ["Ga", 0.1667, 0.8333, 0.3968], ["Ga", 0.0, 0.0, 0.3968], ["Ga", 0.1667, 0.3333, 0.3968], ["Ga", 0.3333, 0.6667, 0.3968], ["Ga", 0.3333, 0.1667, 0.3968], ["Ga", 0.5, 0.5, 0.3968], ["Ga", 0.6667, 0.8333, 0.3968], ["Ga", 0.5, 0.0, 0.3968], ["Ga", 0.6667, 0.3333, 0.3968], ["Ga", 0.8333, 0.6667, 0.3968], ["Ga", 0.8333, 0.1667, 0.3968], ["N", 0.1667, 0.6667, 0.3825], ["N", 0.3333, 1.0, 0.3825], ["N", 0.1667, 0.1667, 0.3825], ["N", 0.3333, 0.5, 0.3825], ["N", 0.5, 0.8333, 0.3825], ["N", 0.5, 0.3333, 0.3825], ["N", 0.6667, 0.6667, 0.3825], ["N", 0.8333, 1.0, 0.3825], ["N", 0.6667, 0.1667, 0.3825], ["N", 0.8333, 0.5, 0.3825], ["N", 0.0, 0.8333, 0.3825], ["N", 1.0, 0.3333, 0.3825], ["H", 0.3333, 1.0, 0.3595], ["H", 0.1667, 0.1667, 0.3595], ["H", 0.3333, 0.5, 0.3595], ["H", 0.5, 0.8333, 0.3595], ["H", 0.6667, 0.6667, 0.3595], ["H", 0.6667, 0.1667, 0.3595], ["H", 0.8333, 0.5, 0.3595], ["H", 0.0, 0.8333, 0.3595], ["H", 1.0, 0.3333, 0.3595], ["Ga", 0.9951, 0.4928, 0.0001], ["Ga", 0.1653, 0.8309, 0.0014], ["Ga", 0.9963, 0.9911, 0.9989], ["Ga", 0.1629, 0.3275, 0.0014], ["Ga", 0.3303, 0.6638, 0.9997], ["Ga", 0.3268, 0.1616, 0.0012], ["Ga", 0.4998, 0.4948, 0.9985], ["Ga", 0.6647, 0.828, 0.0002], ["Ga", 0.4936, 0.9929, 0.0], ["Ga", 0.6577, 0.3234, 0.9983], ["Ga", 0.831, 0.6603, 0.9982], ["Ga", 0.8298, 0.1642, 0.0004], ["N", 0.1633, 0.6609, 0.014], ["N", 0.3311, 0.997, 0.0151], ["N", 0.1592, 0.16, 0.0148], ["N", 0.334, 0.4977, 0.0132], ["N", 0.4974, 0.828, 0.014], ["N", 0.4969, 0.3303, 0.0143], ["N", 0.6646, 0.6612, 0.0136], ["N", 0.8302, 0.996, 0.0142], ["N", 0.6603, 0.1603, 0.0143], ["N", 0.8268, 0.4915, 0.0136], ["N", 0.9961, 0.8254, 0.0148], ["N", 0.9972, 0.3291, 0.0152], ["Ga", 0.1661, 0.6656, 0.0582], ["Ga", 0.3335, 0.9999, 0.0586], ["Ga", 0.1653, 0.1654, 0.0584], ["Ga", 0.3342, 0.5, 0.0578], ["Ga", 0.5001, 0.833, 0.0581], ["Ga", 0.5004, 0.3336, 0.058], ["Ga", 0.6667, 0.6657, 0.0578], ["Ga", 0.8334, 0.9997, 0.058], ["Ga", 0.666, 0.1664, 0.058], ["Ga", 0.8322, 0.499, 0.0576], ["Ga", 0.999, 0.8322, 0.0582], ["Ga", 0.9995, 0.3329, 0.0586], ["N", 0.0, 0.5, 0.0727], ["N", 0.1667, 0.8333, 0.0727], ["N", 0.0, 0.0, 0.0727], ["N", 0.1667, 0.3333, 0.0727], ["N", 0.3333, 0.6667, 0.0727], ["N", 0.3333, 0.1667, 0.0727], ["N", 0.5, 0.5, 0.0727], ["N", 0.6667, 0.8333, 0.0727], ["N", 0.5, 0.0, 0.0727], ["N", 0.6667, 0.3333, 0.0727], ["N", 0.8333, 0.6667, 0.0727], ["N", 0.8333, 0.1667, 0.0727], ["Ga", 0.0, 0.5, 0.1167], ["Ga", 0.1667, 0.8333, 0.1167], ["Ga", 0.0, 0.0, 0.1167], ["Ga", 0.1667, 0.3333, 0.1167], ["Ga", 0.3333, 0.6667, 0.1167], ["Ga", 0.3333, 0.1667, 0.1167], ["Ga", 0.5, 0.5, 0.1167], ["Ga", 0.6667, 0.8333, 0.1167], ["Ga", 0.5, 0.0, 0.1167], ["Ga", 0.6667, 0.3333, 0.1167], ["Ga", 0.8333, 0.6667, 0.1167], ["Ga", 0.8333, 0.1667, 0.1167], ["N", 0.1667, 0.6667, 0.131], ["N", 0.3333, 1.0, 0.131], ["N", 0.1667, 0.1667, 0.131], ["N", 0.3333, 0.5, 0.131], ["N", 0.5, 0.8333, 0.131], ["N", 0.5, 0.3333, 0.131], ["N", 0.6667, 0.6667, 0.131], ["N", 0.8333, 1.0, 0.131], ["N", 0.6667, 0.1667, 0.131], ["N", 0.8333, 0.5, 0.131], ["N", 0.0, 0.8333, 0.131], ["N", 1.0, 0.3333, 0.131], ["Ga", 0.1667, 0.6667, 0.175], ["Ga", 0.3333, 1.0, 0.175], ["Ga", 0.1667, 0.1667, 0.175], ["Ga", 0.3333, 0.5, 0.175], ["Ga", 0.5, 0.8333, 0.175], ["Ga", 0.5, 0.3333, 0.175], ["Ga", 0.6667, 0.6667, 0.175], ["Ga", 0.8333, 1.0, 0.175], ["Ga", 0.6667, 0.1667, 0.175], ["Ga", 0.8333, 0.5, 0.175], ["Ga", 0.0, 0.8333, 0.175], ["Ga", 1.0, 0.3333, 0.175], ["N", 0.0, 0.5, 0.1894], ["N", 0.1667, 0.8333, 0.1894], ["N", 0.0, 0.0, 0.1894], ["N", 0.1667, 0.3333, 0.1894], ["N", 0.3333, 0.6667, 0.1894], ["N", 0.3333, 0.1667, 0.1894], ["N", 0.5, 0.5, 0.1894], ["N", 0.6667, 0.8333, 0.1894], ["N", 0.5, 0.0, 0.1894], ["N", 0.6667, 0.3333, 0.1894], ["N", 0.8333, 0.6667, 0.1894], ["N", 0.8333, 0.1667, 0.1894], ["Ga", 0.0, 0.5, 0.2333], ["Ga", 0.1667, 0.8333, 0.2333], ["Ga", 0.0, 0.0, 0.2333], ["Ga", 0.1667, 0.3333, 0.2333], ["Ga", 0.3333, 0.6667, 0.2333], ["Ga", 0.3333, 0.1667, 0.2333], ["Ga", 0.5, 0.5, 0.2333], ["Ga", 0.6667, 0.8333, 0.2333], ["Ga", 0.5, 0.0, 0.2333], ["Ga", 0.6667, 0.3333, 0.2333], ["Ga", 0.8333, 0.6667, 0.2333], ["Ga", 0.8333, 0.1667, 0.2333], ["N", 0.1667, 0.6667, 0.2477], ["N", 0.3333, 1.0, 0.2477], ["N", 0.1667, 0.1667, 0.2477], ["N", 0.3333, 0.5, 0.2477], ["N", 0.5, 0.8333, 0.2477], ["N", 0.5, 0.3333, 0.2477], ["N", 0.6667, 0.6667, 0.2477], ["N", 0.8333, 1.0, 0.2477], ["N", 0.6667, 0.1667, 0.2477], ["N", 0.8333, 0.5, 0.2477], ["N", 0.0, 0.8333, 0.2477], ["N", 1.0, 0.3333, 0.2477], ["H", 0.3333, 1.0, 0.2706], ["H", 0.1667, 0.1667, 0.2706], ["H", 0.3333, 0.5, 0.2706], ["H", 0.5, 0.8333, 0.2706], ["H", 0.6667, 0.6667, 0.2706], ["H", 0.6667, 0.1667, 0.2706], ["H", 0.8333, 0.5, 0.2706], ["H", 0.0, 0.8333, 0.2706], ["H", 1.0, 0.3333, 0.2706], ["N", 0.0075, 0.0191, 0.6738], ["Hf", 0.5753, 0.8345, 0.7654], ["O", 0.7413, 0.8863, 0.9016], ["N", 0.5187, 0.1938, 0.7869], ["O", 0.9735, 0.4701, 0.9583], ["O", 0.2464, 0.472, 0.8322], ["Ga", 0.5291, 0.3539, 0.8093], ["N", 0.8374, 0.7089, 0.8336], ["N", 0.8263, 0.645, 0.955], ["N", 0.8255, 0.1673, 0.9575], ["Ga", 0.3194, 0.8216, 0.9366], ["N", 0.9468, 0.2504, 0.8118], ["Hf", 0.9004, 0.8628, 0.8679], ["O", 0.7083, 0.3345, 0.8407], ["N", 0.8211, 0.6965, 0.8971], ["Hf", 0.3286, 0.1301, 0.7602], ["Ga", 0.6747, 0.0496, 0.6965], ["O", 0.5079, 0.9976, 0.6736], ["Ga", 0.649, 0.1391, 0.9423], ["Hf", 0.029, 0.8599, 0.8048], ["Hf", 0.1459, 0.2649, 0.8156], ["O", 0.515, 0.8568, 0.7237], ["O", 0.6594, 0.1027, 0.9008], ["N", 0.1723, 0.8532, 0.6751], ["O", 0.4806, 0.6949, 0.8483], ["O", 0.9951, 0.5248, 0.6729], ["N", 0.1363, 0.3444, 0.6738], ["N", 0.7091, 0.1971, 0.7256], ["O", 0.6644, 0.438, 0.7267], ["Hf", 0.4297, 0.0054, 0.815], ["O", 0.4004, 0.1065, 0.8486], ["O", 0.1789, 0.8375, 0.9598], ["O", 0.7136, 0.0441, 0.7793], ["N", 0.15, 0.4697, 0.9053], ["Hf", 0.833, 0.0331, 0.8138], ["O", 0.8713, 0.4714, 0.9025], ["Hf", 0.8486, 0.0094, 0.9379], ["Ga", 0.963, 0.0007, 0.7489], ["Hf", 0.2431, 0.9277, 0.8782], ["O", 0.4455, 0.6355, 0.7878], ["O", 0.3249, 0.1783, 0.961], ["O", 0.8295, 0.179, 0.6721], ["Ga", 0.9914, 0.1769, 0.6894], ["O", 0.4874, 0.981, 0.9577], ["Hf", 0.67, 0.6737, 0.9297], ["N", 0.1445, 0.7551, 0.9047], ["O", 0.9679, 0.5302, 0.85], ["O", 0.188, 0.6976, 0.726], ["Hf", 0.6434, 0.6749, 0.8208], ["Hf", 0.5045, 0.3587, 0.693], ["O", 0.3957, 0.3127, 0.7346], ["Ga", 0.8866, 0.3851, 0.8207], ["Hf", 0.1704, 0.5123, 0.697], ["Hf", 0.9512, 0.2692, 0.7605], ["O", 0.1629, 0.3529, 0.7711], ["O", 0.7287, 0.815, 0.7852], ["Ga", 0.8418, 0.859, 0.6875], ["Ga", 0.0628, 0.5662, 0.8906], ["O", 0.3249, 0.5292, 0.7241], ["N", 0.6439, 0.3076, 0.954], ["Hf", 0.3795, 0.4589, 0.7604], ["Hf", 0.3423, 0.8585, 0.7018], ["O", 0.9794, 0.1786, 0.9115], ["Ga", 0.0032, 0.6939, 0.6865], ["Hf", 0.7798, 0.5288, 0.8667], ["Hf", 0.3094, 0.5046, 0.9324], ["Hf", 0.1267, 0.1698, 0.8883], ["Hf", 0.455, 0.281, 0.9304], ["N", 0.8548, 0.3952, 0.7772], ["O", 0.303, 0.8269, 0.8416], ["O", 0.6753, 0.8218, 0.9576], ["Hf", 0.7527, 0.6262, 0.7482], ["N", 0.9987, 0.0262, 0.7922], ["O", 0.2403, 0.9677, 0.7913], ["O", 0.861, 0.8273, 0.7284], ["N", 0.6624, 0.3493, 0.6714], ["O", 0.9919, 0.0883, 0.8513], ["O", 0.5093, 0.5252, 0.6723], ["Ga", 0.8158, 0.4736, 0.942], ["O", 0.4358, 0.8533, 0.7902], ["O", 0.1439, 0.0557, 0.7367], ["O", 0.3511, 0.0248, 0.7246], ["O", 0.3305, 0.6728, 0.9568], ["O", 0.5031, 0.4964, 0.9544], ["O", 0.1629, 0.3538, 0.9601], ["O", 0.909, 0.6031, 0.7213], ["O", 0.7336, 0.8757, 0.8444], ["O", 0.9428, 0.7063, 0.7736], ["O", 0.5824, 0.6508, 0.7364], ["O", 0.851, 0.7039, 0.6705], ["Hf", 0.3127, 0.6732, 0.8177], ["O", 0.2561, 0.2693, 0.8527], ["Hf", 0.5818, 0.8888, 0.8766], ["Hf", 0.5783, 0.1916, 0.8739], ["N", 0.3415, 0.1962, 0.6718], ["O", 0.4203, 0.8497, 0.9004], ["O", 0.0098, 0.425, 0.7289], ["O", 0.6124, 0.5202, 0.7835], ["N", 0.55, 0.4772, 0.8423], ["Hf", 0.3905, 0.4764, 0.8651], ["Ga", 0.6768, 0.2336, 0.7645], ["Ga", 0.0046, 0.3341, 0.9374], ["O", 0.4886, 0.6066, 0.9034], ["O", 0.6072, 0.372, 0.8932], ["O", 0.32, 0.3371, 0.9069], ["O", 0.0954, 0.8941, 0.8464], ["N", 0.6765, 0.8585, 0.6765], ["N", 0.9799, 0.9601, 0.9571], ["Hf", 0.0154, 0.817, 0.9329], ["O", 0.4025, 0.1067, 0.9047], ["N", 0.9206, 0.122, 0.7289], ["Hf", 0.7992, 0.3861, 0.7037], ["O", 0.3365, 0.2913, 0.7926], ["Hf", 0.192, 0.0382, 0.6934], ["Hf", 0.5044, 0.6824, 0.6963], ["Hf", 0.0302, 0.5906, 0.7579], ["N", 0.0862, 0.9756, 0.8983], ["N", 0.3369, 0.6853, 0.6749], ["O", 0.594, 0.0283, 0.8442], ["O", 0.1481, 0.6179, 0.7926]]}, "structure_after_r2scan": {"lattice_angstrom": [[9.567, 5.524, 0.0], [-9.567, 5.524, 0.0], [0.0, 0.0, 44.525]], "sites_fractional": [["Ga", 0.0001, 0.5036, 0.6288], ["Ga", 0.1707, 0.8401, 0.6308], ["Ga", 0.0054, 0.0068, 0.63], ["Ga", 0.1662, 0.3353, 0.6319], ["Ga", 0.3355, 0.6723, 0.6314], ["Ga", 0.3375, 0.1744, 0.6302], ["Ga", 0.5013, 0.505, 0.6283], ["Ga", 0.6702, 0.8429, 0.6325], ["Ga", 0.5043, 0.0045, 0.6324], ["Ga", 0.6669, 0.3377, 0.6303], ["Ga", 0.8352, 0.6728, 0.6284], ["Ga", 0.8336, 0.1732, 0.6301], ["N", 0.1685, 0.6716, 0.6163], ["N", 0.3385, 0.005, 0.6167], ["N", 0.1699, 0.1724, 0.6154], ["N", 0.3329, 0.5036, 0.6164], ["N", 0.5029, 0.8381, 0.6166], ["N", 0.5024, 0.3399, 0.6149], ["N", 0.6684, 0.6745, 0.6162], ["N", 0.8362, 0.0064, 0.6164], ["N", 0.6664, 0.1696, 0.6161], ["N", 0.8346, 0.5052, 0.6154], ["N", 0.0045, 0.8393, 0.6153], ["N", 0.9998, 0.3376, 0.6156], ["Ga", 0.1673, 0.6677, 0.5721], ["Ga", 0.3345, 0.0007, 0.5725], ["Ga", 0.1672, 0.1677, 0.572], ["Ga", 0.3324, 0.5001, 0.5723], ["Ga", 0.5007, 0.8342, 0.5726], ["Ga", 0.5001, 0.3338, 0.5715], ["Ga", 0.6669, 0.6683, 0.572], ["Ga", 0.8335, 0.0006, 0.5723], ["Ga", 0.6662, 0.1664, 0.5722], ["Ga", 0.8333, 0.5003, 0.5717], ["Ga", 0.0013, 0.8347, 0.5717], ["Ga", 0.0, 0.3335, 0.5719], ["N", 0.0, 0.5, 0.5574], ["N", 0.1667, 0.8333, 0.5574], ["N", 0.0, 0.0, 0.5574], ["N", 0.1667, 0.3333, 0.5574], ["N", 0.3333, 0.6667, 0.5574], ["N", 0.3333, 0.1667, 0.5574], ["N", 0.5, 0.5, 0.5574], ["N", 0.6667, 0.8333, 0.5574], ["N", 0.5, 0.0, 0.5574], ["N", 0.6667, 0.3333, 0.5574], ["N", 0.8333, 0.6667, 0.5574], ["N", 0.8333, 0.1667, 0.5574], ["Ga", 0.0, 0.5, 0.5135], ["Ga", 0.1667, 0.8333, 0.5135], ["Ga", 0.0, 0.0, 0.5135], ["Ga", 0.1667, 0.3333, 0.5135], ["Ga", 0.3333, 0.6667, 0.5135], ["Ga", 0.3333, 0.1667, 0.5135], ["Ga", 0.5, 0.5, 0.5135], ["Ga", 0.6667, 0.8333, 0.5135], ["Ga", 0.5, 0.0, 0.5135], ["Ga", 0.6667, 0.3333, 0.5135], ["Ga", 0.8333, 0.6667, 0.5135], ["Ga", 0.8333, 0.1667, 0.5135], ["N", 0.1667, 0.6667, 0.4991], ["N", 0.3333, 1.0, 0.4991], ["N", 0.1667, 0.1667, 0.4991], ["N", 0.3333, 0.5, 0.4991], ["N", 0.5, 0.8333, 0.4991], ["N", 0.5, 0.3333, 0.4991], ["N", 0.6667, 0.6667, 0.4991], ["N", 0.8333, 1.0, 0.4991], ["N", 0.6667, 0.1667, 0.4991], ["N", 0.8333, 0.5, 0.4991], ["N", 0.0, 0.8333, 0.4991], ["N", 1.0, 0.3333, 0.4991], ["Ga", 0.1667, 0.6667, 0.4552], ["Ga", 0.3333, 1.0, 0.4552], ["Ga", 0.1667, 0.1667, 0.4552], ["Ga", 0.3333, 0.5, 0.4552], ["Ga", 0.5, 0.8333, 0.4552], ["Ga", 0.5, 0.3333, 0.4552], ["Ga", 0.6667, 0.6667, 0.4552], ["Ga", 0.8333, 1.0, 0.4552], ["Ga", 0.6667, 0.1667, 0.4552], ["Ga", 0.8333, 0.5, 0.4552], ["Ga", 0.0, 0.8333, 0.4552], ["Ga", 1.0, 0.3333, 0.4552], ["N", 0.0, 0.5, 0.4408], ["N", 0.1667, 0.8333, 0.4408], ["N", 0.0, 0.0, 0.4408], ["N", 0.1667, 0.3333, 0.4408], ["N", 0.3333, 0.6667, 0.4408], ["N", 0.3333, 0.1667, 0.4408], ["N", 0.5, 0.5, 0.4408], ["N", 0.6667, 0.8333, 0.4408], ["N", 0.5, 0.0, 0.4408], ["N", 0.6667, 0.3333, 0.4408], ["N", 0.8333, 0.6667, 0.4408], ["N", 0.8333, 0.1667, 0.4408], ["Ga", 0.0, 0.5, 0.3968], ["Ga", 0.1667, 0.8333, 0.3968], ["Ga", 0.0, 0.0, 0.3968], ["Ga", 0.1667, 0.3333, 0.3968], ["Ga", 0.3333, 0.6667, 0.3968], ["Ga", 0.3333, 0.1667, 0.3968], ["Ga", 0.5, 0.5, 0.3968], ["Ga", 0.6667, 0.8333, 0.3968], ["Ga", 0.5, 0.0, 0.3968], ["Ga", 0.6667, 0.3333, 0.3968], ["Ga", 0.8333, 0.6667, 0.3968], ["Ga", 0.8333, 0.1667, 0.3968], ["N", 0.1667, 0.6667, 0.3825], ["N", 0.3333, 1.0, 0.3825], ["N", 0.1667, 0.1667, 0.3825], ["N", 0.3333, 0.5, 0.3825], ["N", 0.5, 0.8333, 0.3825], ["N", 0.5, 0.3333, 0.3825], ["N", 0.6667, 0.6667, 0.3825], ["N", 0.8333, 1.0, 0.3825], ["N", 0.6667, 0.1667, 0.3825], ["N", 0.8333, 0.5, 0.3825], ["N", 0.0, 0.8333, 0.3825], ["N", 1.0, 0.3333, 0.3825], ["H", 0.3333, 1.0, 0.3595], ["H", 0.1667, 0.1667, 0.3595], ["H", 0.3333, 0.5, 0.3595], ["H", 0.5, 0.8333, 0.3595], ["H", 0.6667, 0.6667, 0.3595], ["H", 0.6667, 0.1667, 0.3595], ["H", 0.8333, 0.5, 0.3595], ["H", 0.0, 0.8333, 0.3595], ["H", 1.0, 0.3333, 0.3595], ["Ga", 0.9972, 0.492, 0.0005], ["Ga", 0.1669, 0.8303, 0.0014], ["Ga", 0.9971, 0.9903, 0.998], ["Ga", 0.1653, 0.3282, 0.0012], ["Ga", 0.3323, 0.6638, 0.9992], ["Ga", 0.3289, 0.1615, 0.0009], ["Ga", 0.5018, 0.4949, 0.9981], ["Ga", 0.6659, 0.8276, 0.0001], ["Ga", 0.495, 0.9931, 0.9999], ["Ga", 0.6598, 0.3241, 0.9985], ["Ga", 0.8327, 0.6598, 0.9982], ["Ga", 0.8322, 0.164, 0.0009], ["N", 0.1654, 0.6606, 0.014], ["N", 0.3326, 0.9969, 0.0151], ["N", 0.161, 0.1598, 0.0143], ["N", 0.3362, 0.4982, 0.013], ["N", 0.4988, 0.8281, 0.0138], ["N", 0.4982, 0.3305, 0.0142], ["N", 0.6659, 0.6609, 0.0135], ["N", 0.8317, 0.9948, 0.0142], ["N", 0.6619, 0.1603, 0.0144], ["N", 0.8292, 0.4917, 0.0138], ["N", 0.9979, 0.8259, 0.0145], ["N", 1.0, 0.329, 0.0154], ["Ga", 0.1664, 0.6657, 0.0581], ["Ga", 0.3336, 1.0, 0.0586], ["Ga", 0.1652, 0.1652, 0.0581], ["Ga", 0.3346, 0.5002, 0.0577], ["Ga", 0.5002, 0.833, 0.058], ["Ga", 0.5004, 0.3337, 0.058], ["Ga", 0.6668, 0.6656, 0.0577], ["Ga", 0.8336, 0.9994, 0.0579], ["Ga", 0.6659, 0.1663, 0.0581], ["Ga", 0.8324, 0.499, 0.0577], ["Ga", 0.9992, 0.8324, 0.058], ["Ga", 0.9999, 0.3329, 0.0587], ["N", 0.0, 0.5, 0.0727], ["N", 0.1667, 0.8333, 0.0727], ["N", 0.0, 0.0, 0.0727], ["N", 0.1667, 0.3333, 0.0727], ["N", 0.3333, 0.6667, 0.0727], ["N", 0.3333, 0.1667, 0.0727], ["N", 0.5, 0.5, 0.0727], ["N", 0.6667, 0.8333, 0.0727], ["N", 0.5, 0.0, 0.0727], ["N", 0.6667, 0.3333, 0.0727], ["N", 0.8333, 0.6667, 0.0727], ["N", 0.8333, 0.1667, 0.0727], ["Ga", 0.0, 0.5, 0.1167], ["Ga", 0.1667, 0.8333, 0.1167], ["Ga", 0.0, 0.0, 0.1167], ["Ga", 0.1667, 0.3333, 0.1167], ["Ga", 0.3333, 0.6667, 0.1167], ["Ga", 0.3333, 0.1667, 0.1167], ["Ga", 0.5, 0.5, 0.1167], ["Ga", 0.6667, 0.8333, 0.1167], ["Ga", 0.5, 0.0, 0.1167], ["Ga", 0.6667, 0.3333, 0.1167], ["Ga", 0.8333, 0.6667, 0.1167], ["Ga", 0.8333, 0.1667, 0.1167], ["N", 0.1667, 0.6667, 0.131], ["N", 0.3333, 1.0, 0.131], ["N", 0.1667, 0.1667, 0.131], ["N", 0.3333, 0.5, 0.131], ["N", 0.5, 0.8333, 0.131], ["N", 0.5, 0.3333, 0.131], ["N", 0.6667, 0.6667, 0.131], ["N", 0.8333, 1.0, 0.131], ["N", 0.6667, 0.1667, 0.131], ["N", 0.8333, 0.5, 0.131], ["N", 0.0, 0.8333, 0.131], ["N", 1.0, 0.3333, 0.131], ["Ga", 0.1667, 0.6667, 0.175], ["Ga", 0.3333, 1.0, 0.175], ["Ga", 0.1667, 0.1667, 0.175], ["Ga", 0.3333, 0.5, 0.175], ["Ga", 0.5, 0.8333, 0.175], ["Ga", 0.5, 0.3333, 0.175], ["Ga", 0.6667, 0.6667, 0.175], ["Ga", 0.8333, 1.0, 0.175], ["Ga", 0.6667, 0.1667, 0.175], ["Ga", 0.8333, 0.5, 0.175], ["Ga", 0.0, 0.8333, 0.175], ["Ga", 1.0, 0.3333, 0.175], ["N", 0.0, 0.5, 0.1894], ["N", 0.1667, 0.8333, 0.1894], ["N", 0.0, 0.0, 0.1894], ["N", 0.1667, 0.3333, 0.1894], ["N", 0.3333, 0.6667, 0.1894], ["N", 0.3333, 0.1667, 0.1894], ["N", 0.5, 0.5, 0.1894], ["N", 0.6667, 0.8333, 0.1894], ["N", 0.5, 0.0, 0.1894], ["N", 0.6667, 0.3333, 0.1894], ["N", 0.8333, 0.6667, 0.1894], ["N", 0.8333, 0.1667, 0.1894], ["Ga", 0.0, 0.5, 0.2333], ["Ga", 0.1667, 0.8333, 0.2333], ["Ga", 0.0, 0.0, 0.2333], ["Ga", 0.1667, 0.3333, 0.2333], ["Ga", 0.3333, 0.6667, 0.2333], ["Ga", 0.3333, 0.1667, 0.2333], ["Ga", 0.5, 0.5, 0.2333], ["Ga", 0.6667, 0.8333, 0.2333], ["Ga", 0.5, 0.0, 0.2333], ["Ga", 0.6667, 0.3333, 0.2333], ["Ga", 0.8333, 0.6667, 0.2333], ["Ga", 0.8333, 0.1667, 0.2333], ["N", 0.1667, 0.6667, 0.2477], ["N", 0.3333, 1.0, 0.2477], ["N", 0.1667, 0.1667, 0.2477], ["N", 0.3333, 0.5, 0.2477], ["N", 0.5, 0.8333, 0.2477], ["N", 0.5, 0.3333, 0.2477], ["N", 0.6667, 0.6667, 0.2477], ["N", 0.8333, 1.0, 0.2477], ["N", 0.6667, 0.1667, 0.2477], ["N", 0.8333, 0.5, 0.2477], ["N", 0.0, 0.8333, 0.2477], ["N", 1.0, 0.3333, 0.2477], ["H", 0.3333, 1.0, 0.2706], ["H", 0.1667, 0.1667, 0.2706], ["H", 0.3333, 0.5, 0.2706], ["H", 0.5, 0.8333, 0.2706], ["H", 0.6667, 0.6667, 0.2706], ["H", 0.6667, 0.1667, 0.2706], ["H", 0.8333, 0.5, 0.2706], ["H", 0.0, 0.8333, 0.2706], ["H", 1.0, 0.3333, 0.2706], ["N", 0.0107, 0.0114, 0.6734], ["Hf", 0.5844, 0.8047, 0.7641], ["O", 0.7397, 0.8759, 0.9012], ["N", 0.5131, 0.1785, 0.7866], ["O", 0.9764, 0.4665, 0.9588], ["O", 0.244, 0.4522, 0.8305], ["Ga", 0.5162, 0.332, 0.809], ["N", 0.8453, 0.6885, 0.8338], ["N", 0.8301, 0.6448, 0.9551], ["N", 0.8295, 0.1658, 0.9583], ["Ga", 0.3251, 0.8221, 0.9355], ["N", 0.938, 0.2402, 0.8119], ["Hf", 0.905, 0.8502, 0.8667], ["O", 0.7208, 0.3229, 0.8425], ["N", 0.8256, 0.6909, 0.897], ["Hf", 0.3196, 0.1128, 0.7606], ["Ga", 0.6852, 0.0382, 0.6988], ["O", 0.5128, 0.9899, 0.6749], ["Ga", 0.6548, 0.1424, 0.9432], ["Hf", 0.0251, 0.8448, 0.8041], ["Hf", 0.1283, 0.2339, 0.8148], ["O", 0.5111, 0.8362, 0.7247], ["O", 0.6753, 0.113, 0.9029], ["N", 0.1726, 0.8453, 0.6752], ["O", 0.479, 0.6707, 0.846], ["O", 0.9958, 0.5162, 0.6721], ["N", 0.1371, 0.335, 0.6735], ["N", 0.7204, 0.1868, 0.7291], ["O", 0.6591, 0.4006, 0.7302], ["Hf", 0.4245, 0.9813, 0.8122], ["O", 0.4153, 0.0811, 0.8482], ["O", 0.1804, 0.8349, 0.96], ["O", 0.7331, 0.0073, 0.7785], ["N", 0.1548, 0.4661, 0.9051], ["Hf", 0.8077, 0.0341, 0.8208], ["O", 0.8833, 0.473, 0.9036], ["Hf", 0.8453, 0.0075, 0.937], ["Ga", 0.9563, 0.9866, 0.7506], ["Hf", 0.2485, 0.9264, 0.8773], ["O", 0.4411, 0.6071, 0.7848], ["O", 0.3313, 0.1774, 0.9606], ["O", 0.8302, 0.1815, 0.673], ["Ga", 0.9937, 0.1678, 0.6893], ["O", 0.489, 0.9826, 0.9577], ["Hf", 0.6742, 0.6734, 0.9292], ["N", 0.1573, 0.7559, 0.9049], ["O", 0.9777, 0.5249, 0.8504], ["O", 0.1821, 0.6847, 0.7243], ["Hf", 0.6525, 0.6477, 0.8195], ["Hf", 0.5051, 0.35, 0.694], ["O", 0.3886, 0.2985, 0.7347], ["Ga", 0.8914, 0.3821, 0.82], ["Hf", 0.1671, 0.5015, 0.6966], ["Hf", 0.9092, 0.2305, 0.7596], ["O", 0.1382, 0.3185, 0.7697], ["O", 0.7303, 0.7597, 0.7804], ["Ga", 0.8451, 0.8512, 0.6881], ["Ga", 0.0738, 0.5669, 0.8902], ["O", 0.3222, 0.5188, 0.7233], ["N", 0.6478, 0.3093, 0.9545], ["Hf", 0.3429, 0.4256, 0.7596], ["Hf", 0.3451, 0.849, 0.702], ["O", 0.9839, 0.1767, 0.912], ["Ga", 0.0033, 0.684, 0.6873], ["Hf", 0.7901, 0.5173, 0.8674], ["Hf", 0.3147, 0.5043, 0.9318], ["Hf", 0.1266, 0.1621, 0.8885], ["Hf", 0.4591, 0.2769, 0.9294], ["N", 0.8525, 0.3903, 0.7769], ["O", 0.3096, 0.8078, 0.8399], ["O", 0.6772, 0.8194, 0.9576], ["Hf", 0.7535, 0.6141, 0.7495], ["N", 0.995, 0.0117, 0.794], ["O", 0.2422, 0.9475, 0.7907], ["O", 0.8684, 0.8154, 0.7281], ["N", 0.6636, 0.3444, 0.6719], ["O", 0.9808, 0.0782, 0.8531], ["O", 0.5088, 0.5134, 0.6717], ["Ga", 0.8207, 0.4735, 0.9424], ["O", 0.4581, 0.8383, 0.791], ["O", 0.1391, 0.0476, 0.737], ["O", 0.3471, 0.0123, 0.7249], ["O", 0.3357, 0.6724, 0.9562], ["O", 0.5072, 0.4971, 0.9538], ["O", 0.1689, 0.3553, 0.9599], ["O", 0.8984, 0.5802, 0.7201], ["O", 0.7344, 0.845, 0.843], ["O", 0.9511, 0.6954, 0.7722], ["O", 0.5889, 0.6327, 0.7326], ["O", 0.8539, 0.6973, 0.6703], ["Hf", 0.3158, 0.6532, 0.8156], ["O", 0.2491, 0.2494, 0.8518], ["Hf", 0.5725, 0.8453, 0.8749], ["Hf", 0.5893, 0.1826, 0.8744], ["N", 0.3446, 0.1882, 0.6725], ["O", 0.4334, 0.8522, 0.8996], ["O", 0.0042, 0.4036, 0.7281], ["O", 0.6254, 0.4954, 0.7847], ["N", 0.5446, 0.4539, 0.8419], ["Hf", 0.3855, 0.4582, 0.8633], ["Ga", 0.6661, 0.2708, 0.7603], ["Ga", 0.0092, 0.3329, 0.9372], ["O", 0.4927, 0.6111, 0.9015], ["O", 0.6147, 0.3621, 0.8935], ["O", 0.3245, 0.334, 0.9059], ["O", 0.1008, 0.8873, 0.8452], ["N", 0.6789, 0.851, 0.6768], ["N", 0.9784, 0.9586, 0.9559], ["Hf", 0.0203, 0.8161, 0.933], ["O", 0.404, 0.1039, 0.9038], ["N", 0.9047, 0.0946, 0.7265], ["Hf", 0.8052, 0.3676, 0.7021], ["O", 0.3232, 0.2693, 0.7925], ["Hf", 0.1928, 0.0296, 0.6941], ["Hf", 0.505, 0.671, 0.6955], ["Hf", 0.0287, 0.5728, 0.7571], ["N", 0.0915, 0.9698, 0.8974], ["N", 0.3356, 0.6756, 0.6745], ["O", 0.6238, 0.0109, 0.8433], ["O", 0.1543, 0.6018, 0.7901]]}, "definitions": "The barrier for holes is the channel's valence edge less the insulator's, and that for electrons is the insulator's conduction edge less the channel's. By our own rule, the glass's valence edge passes over one filled level for every 20 anions, which in oxides usually puts it 0.2 to 0.7 eV under the highest, and with nitrogen can put it further. Its conduction edge passes over up to as many empty levels that are spread over fewer than ten atoms.", "run_times": ["r²SCAN and HSE06 on the channel's crystal (4 atoms): 11 s on 16 vCPUs (Intel Xeon).", "melt, quench and vibrations of the glass with PET-MAD, 6 runs (107 atoms): 1,888 to 2,049 s each on 4 vCPUs (AMD EPYC).", "r²SCAN relaxation of the glass in the DFT code, 6 runs (107 atoms): 468 to 764 s each on 16 vCPUs (Intel Xeon).", "levels of the glass in the DFT code, once with HSE06 and twice with dielectric-dependent PBE0, 6 runs (107 atoms): 777 to 1,648 s each on 16 vCPUs (Intel Xeon).", "melt and quench of the insulator on the channel with PET-MAD, 10 runs (288 atoms): 1,226 to 1,923 s each on 16 vCPUs (AMD EPYC, Intel Xeon).", "r²SCAN relaxation of the stack in the DFT code, 10 runs (378 atoms): 568 to 1,302 s each on 16 vCPUs (Intel Xeon)."]}